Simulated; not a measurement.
{"molecule": "GaO2", "what": "The cross section and rate for the ionisation of gallium dioxide by electrons, with its polarisability, in the gas", "formula": "GaO2", "about": "Each species is calculated as one molecule in vacuum, in its lowest form found. Molecules are chosen to fill series, and some have never been made.", "series": ["The ions of MO2, in the gas"], "method": {"structure": "The lowest form found of the neutral, a doublet, from starts that the learned potential OrbMol-v2 proposed. It was relaxed in ωB97X-D3(BJ), in PySCF.", "cross_section": "The binary-encounter-Bethe (BEB) model of Kim and Rudd (Phys. Rev. A 50, 3954), a formula with no fitted constant, on the binding and kinetic energies of Hartree–Fock orbitals from PySCF 2.15.1. Those are in def2-TZVP. The level with the largest share (53%) of the orbital that ωB97X-D3(BJ)'s ion lacks is moved to ωB97M-V's vertical ionisation energy, as is any that lies above that, and the others keep Hartree–Fock's energies, which are often too deep. The rates depend strongly on those levels, so they're rougher than the peak. It's the total over all the ions that a collision gives, but leaves out excitation followed by autoionisation. Orbitals of like energies are listed together. Atoms beyond Ne have that basis uncontracted, and SBKJC core potentials, after Huo and Kim (Chem. Phys. Lett. 319, 576). Ionisation from those cores is left out.", "on_G₀W₀'s_levels": "The same sum, on ωB97X-D3(BJ)'s orbitals in that basis, with their binding energies from PySCF's G₀W₀ (density-fitted, by analytic continuation), and with no level moved. Each estimates a band of the photoelectron spectrum, without spin–orbit coupling, though beyond about 20 eV a real band often breaks up into satellites. Levels that DFT puts deeper than 40 eV only keep DFT's energies, and are marked so. A level's make-up is Löwdin's, in the free atoms' orbitals. Each spin has levels of its own, which only roughly stand for the ion's multiplets.", "dipole_and_polarisability": "ωB97M-V without its VV10 term, in PySCF, with all electrons in x2c-TZVPPall and diffuse functions. The polarisability is the electronic part alone, from the dipole in small static fields."}, "checks_against_measurements": ["On 13 measured peak cross sections of main-group molecules (etchants, CO2 and halides of Si, Ga, Ge and Sn), BEB on Hartree–Fock's levels is off by a mean of 1.54 Å² (20.6%), and it misses the limits that were set beforehand (20% in values, 50% in their differences, and 85% of those with the right sign). Its mean signed error is -9.8%, and its largest is 3.71 Å². Its differences between related molecules are 38% off, and 10 of the 11 that are clearly not zero have the right sign. On those 13, BEB on G₀W₀'s levels is off by 22.7%, and misses the limits too. On 7 more (alcohols, oxides of nitrogen and C2H2), which are too few to judge, the two are off by 12.5% and 20.6%, or 16.1% and 19.5% with a rough value for SiMe4.", "The rates, and the cross sections away from the peak, aren't checked.", "On 240 measured photoelectron bands up to 20 eV, of 50 small closed-shell molecules with no metal (matched in order), G₀W₀ is off by a mean of 0.24 eV (1.6%) and at most 1.0 eV, which passes the limit of 3% that was set beforehand. On 58 measured first bands of closed shells, many with heavy atoms, G₀W₀ is off by a mean of 0.15 eV (1.3%) and at most 0.5 eV, which passes the limit of 3% that was set beforehand. Radicals' aren't checked.", "On 16 measured polarisabilities (of hydrides, halides, three metallocenes and OsO4), ωB97M-V is off by a mean of 0.31 Å³ (3.6%), which passes the limit of 6% that was set beforehand, as do its trends. It had no case like this one, so this counts as unchecked."], "vertical_ionisation_energy_eV": {"ωB97M-V": 10.47, "PBE0-D3(BJ)": 10.49, "r²SCAN-D4": 10.71, "B2GP-PLYP-D3(BJ)": 10.7, "CCSD(T)": 10.78}, "Hartree–Fock_orbitals_[binding_eV,kinetic_eV,electrons]": [[11.7, 55.9, 1], [11.8, 58.8, 3, "moved to the ionisation energy"], [13.0, 57.5, 2], [15.0, 60.2, 1], [16.3, 64.4, 1], [16.5, 56.8, 1], [17.7, 61.9, 1], [18.9, 68.6, 1], [30.8, 201.2, 2], [32.8, 83.7, 1], [33.7, 352.1, 8], [34.5, 205.8, 1], [35.6, 208.1, 1], [38.3, 102.0, 1], [124.8, 166.7, 6], [180.8, 88.6, 2], [560.1, 794.7, 4]], "BEB_cross_section_Å²": {"12 eV": 0.195, "15 eV": 0.755, "20 eV": 1.84, "30 eV": 3.44, "50 eV": 5.01, "70 eV": 5.57, "100 eV": 5.72, "200 eV": 5.02, "500 eV": 3.3, "1000 eV": 2.13}, "its_peak": {"eV": 94, "Å²": 5.72}, "BEB_rate_coefficient_for_Maxwellian_electrons_m³_per_s": {"kT = 2 eV": {"value": 1.2e-16, "with_the_methods'_highest_and_lowest_ionisation_energies": [1e-16, 1.2e-16]}, "kT = 3 eV": {"value": 9.9e-16, "with_the_methods'_highest_and_lowest_ionisation_energies": [9e-16, 9.9e-16]}, "kT = 5 eV": {"value": 6.6e-15, "with_the_methods'_highest_and_lowest_ionisation_energies": [6.2e-15, 6.6e-15]}, "kT = 10 eV": {"value": 3.5e-14, "with_the_methods'_highest_and_lowest_ionisation_energies": [3.4e-14, 3.5e-14]}}, "on_G₀W₀'s_levels": {"G₀W₀_levels_[binding_eV,kinetic_eV,electrons,make-up]": [[10.6, 54.5, 1, "81% O 2p"], [10.8, 62.7, 3, "90% O 2p"], [12.5, 62.2, 2, "84% O 2p"], [13.3, 60.7, 1, "91% O 2p"], [14.1, 64.1, 1, "93% O 2p"], [15.2, 57.1, 1, "68% O 2p, 22% Ga 4s"], [15.8, 68.7, 1, "95% O 2p"], [15.9, 60.7, 1, "73% O 2p"], [25.8, 263.4, 2, "61% Ga 3d, 30% O 2s"], [28.4, 103.7, 1, "74% O 2s"], [28.5, 353.8, 8, "100% Ga 3d"], [29.1, 138.7, 1, "61% O 2s, 24% Ga 3d"], [30.6, 136.8, 1, "61% O 2s, 28% Ga 3d"], [32.2, 101.2, 1, "77% O 2s"], [106.9, 165.6, 6, "100% Ga 3p", "DFT's"], [157.8, 87.9, 2, "99% Ga 3s", "DFT's"], [524.0, 794.0, 4, "100% O 1s", "DFT's"]], "BEB_cross_section_Å²": {"12 eV": 0.183, "15 eV": 0.815, "20 eV": 2.07, "30 eV": 3.79, "50 eV": 5.54, "70 eV": 6.14, "100 eV": 6.29, "200 eV": 5.53, "500 eV": 3.66, "1000 eV": 2.36}, "its_peak": {"eV": 94, "Å²": 6.29}, "BEB_rate_coefficient_for_Maxwellian_electrons_m³_per_s": {"kT = 2 eV": 1.2e-16, "kT = 3 eV": 1.1e-15, "kT = 5 eV": 7.3e-15, "kT = 10 eV": 3.9e-14}, "agreement": "Its first level, at 10.60 eV, is 1% above ωB97M-V's vertical ionisation energy. Its peak is 10% above that on Hartree–Fock's levels, and its rate at kT = 3 eV is 8% above theirs."}, "in_ωB97M-V": {"dipole_moment_D": 2.77, "mean_polarisability_Å³": 5.45}, "atoms_in_ωB97X-D3(BJ)_Å": "Ga 0.000 0.000 0.000; O -1.349 0.435 0.824; O 1.455 -0.471 -0.888", "run_times": ["ωB97X-D3(BJ) relaxations of a neutral species, with its vibrations, and its single points in four functionals and with spin–orbit coupling, and its ions at that structure, its Hartree–Fock orbitals and its dipole in small fields, in PySCF (3 atoms): 176 s on 4 vCPUs (AMD EPYC).", "ωB97X-D3(BJ) single points of a neutral and its cation, with the neutral's Hartree–Fock orbitals and G0W0 levels, in PySCF (3 atoms): 32 s on 4 vCPUs (AMD EPYC)."]}